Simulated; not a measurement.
{"formula": "CdI2", "space_group": "P3m1", "property": "orbital make-up of the electronic states", "method": {"name": "r²SCAN+rVV10, with Löwdin's projections of the states", "program": "our DFT code", "known_error": "In our tests on 61 crystals, our DFT code and VASP agreed within 0.05 eV on a centre and 1 point on a share nine times in ten, but another choice of orbitals often changes a share by 10 to 60% of itself, and typically moves a centre by 0.1 eV, or by 0.3 for an early metal's d and 0.7 for a metal's p."}, "notes": ["Our DFT code projects the states on free atoms' orbitals, made orthogonal by Löwdin's method, and our own script averages over energy, so counts and shares are approximate.", "A shell's centre is the mean energy of the middle 80% of its filled states, over all its element's atoms, and its marks are the means around their 10% and 90% points. Its count includes its share of the bonds, so a formally empty shell has one too.", "In our tests against measurement (in arXiv:1505.05245 and arXiv:2007.11150), r²SCAN put the d states of Zn and Cd 1.6 to 3.2 eV too high.", "Energies are from the valence-band top, and states are counted down to −17 eV. A shell may have gaps between its marks, so its centre is a mean and needn't be a level. Weight in a distant band can pull a mark far out, and the centre too.", "The shares of the highest filled and the lowest empty state are means over any states that are degenerate with them. Those within 0.3 eV can differ, since a flatter band nearby can outweigh that state.", "These states are calculated without spin–orbit coupling, which would split I 5p.", "The remaining notes are on the crystal's structure and ground state.", "The gap of a halide in r²SCAN+rVV10 is typically 25 to 35% too narrow, by our tests.", "With spin–orbit coupling a gap in r²SCAN+rVV10 is usually too narrow, so it needn't be nearer the real one than the gap without."], "caution": "Some of these results are doubtful; see the notes after them.", "structure": {"cell": {"a": 4.246, "c": 27.578}, "sites": [["Cd", "1a", 0, 0, 0], ["Cd", "1a", 0, 0, 0.25], ["Cd", "1a", 0, 0, 0.5001], ["Cd", "1b", "1/3", "2/3", 0.75], ["I", "1a", 0, 0, 0.6877], ["I", "1b", "1/3", "2/3", 0.1877], ["I", "1b", "1/3", "2/3", 0.4377], ["I", "1b", "1/3", "2/3", 0.9376], ["I", "1c", "2/3", "1/3", 0.0624], ["I", "1c", "2/3", "1/3", 0.3124], ["I", "1c", "2/3", "1/3", 0.5624], ["I", "1c", "2/3", "1/3", 0.8124]], "relaxed_in": "r²SCAN+rVV10", "starting_structure": "a calculated one from the Materials Project"}, "values": {"filled_shells": {"Cd 4d": {"electrons_per_atom": 10.0, "centre_eV": -7.72, "lower_mark_eV": -7.8, "upper_mark_eV": -7.6}, "I 5p": {"electrons_per_atom": 5.5, "centre_eV": -1.47, "lower_mark_eV": -3.4, "upper_mark_eV": -0.3}}, "shares_within_0.3_eV_of_the_valence_band_top_percent": {"I 5p": 97, "Cd 4d": 2, "the rest": 1}, "shares_within_0.3_eV_of_the_conduction_band_bottom_percent": {"I 5p": 32, "the rest": 68}, "shares_of_the_highest_filled_state_percent": {"I 5p": 97, "Cd 4d": 2}, "shares_of_the_lowest_empty_state_percent": {"I 5p": 31, "the rest": 69}}, "ground_state": {"method": "r²SCAN+rVV10", "program": "our DFT code", "energy_above_hull_meV_per_atom": 0, "magnetic_order": "none"}, "notes_on_the_results": {"notes": ["The rest of the states lies in shells that aren't named, such as most elements' outer s, or in no orbital, as between the atoms. At the conduction-band bottom it is so large that the named shells are a poor description. Most metals' empty p shells aren't projected on, so their neighbours' counts and shares take in part of that weight."]}, "run_times": {"this_property": ["Our DFT code, r²SCAN+rVV10 single point with density of states (12 atoms, 147 k-points, 675-point k-mesh for the density of states): 39 s on 16 vCPUs (AMD EPYC)."]}}